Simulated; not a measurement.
{"material": "amorphous Al₄₄Si₂₆B₁₈Mg₁₂ oxynitride with 8% N", "family": "silicate glasses and oxynitrides", "design": {"base": "Al", "second": "Mg", "second_percent": 12, "third": "Si", "third_percent": 26, "fourth": "B", "fourth_percent": 18, "nitrogen": 8}, "nominal_atomic_percent": {"Al": 17.53, "B": 7.17, "Mg": 4.78, "N": 4.81, "O": 55.34, "Si": 10.36}, "method": "One cell of this glass, which learned potentials quenched from the melt and DFT then relaxed. One cell's values scatter about the glass's. Springs kept the hot anions from pairing. So fast a quench leaves more disorder than a real glass has, and the composition may really crystallise or unmix. VASP then calculated the cells in r²SCAN+rVV10 at one k-point, without spin. A cell counts as relaxed if no force is over 0.15 eV/Å. A learned potential proposes how the ions follow a strain or a field, and directions in which it slides are pinned. That can leave one cell's modulus a fifth too high. The moduli are Voigt's averages, an upper bound. Neighbours are counted within 1.32 times the cation's usual distance to its three nearest anions, and their means are over the cations. The mean bond length averages each kind of bond's median. The formation energy is from the elements' crystals and molecules, whose runs had their own cutoff and k-meshes, with no correction. The electrons' responses are plain r²SCAN's. The spectrum is of independent electrons on a finer mesh, with the empty bands raised by HSE06's shift. Tauc's line is fitted where α is 30,000 to 200,000 per cm, and no gap is given where it ends well below the cells' lowest transitions. The index is at 633 nm, from ε∞ in a finite field, with that spectrum's dispersion.", "check_against_measurements": {"summary": "Against measurements on dense films and bulk glasses of oxides and oxynitrides, this method's mean error, and its root-mean-square error in a change, were: density 1% low and 5% (45 cases); Young's modulus 18% low and 21% (29 cases); index 1% high and 3% (34 cases); dielectric constant κ 3% low and 37% (76 cases); Tauc gap 13% low and 23% (31 cases, and 1 with no value). Over amorphous materials of all sorts, they were 1% high and 2% for 50 bond lengths, and 1% high and 13% for 53 coordination numbers. No formation energy or thermal conductivity was compared.", "properties": {"density": {"bar": "met", "least_change_taken_as_resolved": "12%"}, "Young's modulus": {"bar": "missed, with an error in a change of 21% (23% among films), against a bar of 11% and 64% for predicting no change", "least_change_taken_as_resolved": "26%"}, "refractive index": {"bar": "missed, with an error in a change of 4.1% among films, against a bar of 3.5% and 19% for predicting no change", "least_change_taken_as_resolved": "7%"}, "dielectric constant κ": {"bar": "missed, with an error in a change of 37% (45% among films), against a bar of 15% and 90% for predicting no change", "least_change_taken_as_resolved": "45%"}, "Tauc gap": {"bar": "missed, with an error in a change of 23%, against a bar of 9% and 39% for predicting no change", "least_change_taken_as_resolved": "26%"}, "mean bond length": {"bar": "missed, with an error in a change of 2.7% among films, against a bar of 2% and 22% for predicting no change", "least_change_taken_as_resolved": "4%"}, "mean coordination number": {"bar": "missed, with an error in a change of 13% (15% among films), against a bar of 10% and 69% for predicting no change", "least_change_taken_as_resolved": "17%"}}}, "atoms_in_the_cell": {"Al": 18, "B": 7, "Mg": 5, "N": 5, "O": 57, "Si": 11}, "density_g_per_cm3": 2.733, "youngs_modulus_gpa": 107.566, "mean_coordination": 4.049, "mean_bond_length_angstrom": 1.734, "formation_energy_ev_per_atom": -2.82, "static_dielectric_constant": 7.006, "refractive_index": 1.628, "tauc_gap_ev": 5.753, "bulk_modulus_gpa": 76.918, "shear_modulus_gpa": 42.451, "electronic_dielectric_constant": 2.611, "hse06_gap_between_levels_at_gamma_ev": 5.206, "failures": [], "structure_from_the_learned_potential": {"cubic_cell_side_angstrom": 10.659, "positions_angstrom": {"Al": [[8.928, 1.935, 5.871], [3.025, 8.324, 5.438], [4.49, 6.869, 8.013], [0.948, 8.44, 3.389], [9.787, 4.381, 7.335], [9.469, 7.635, 5.96], [0.228, 9.959, 6.155], [3.183, 10.297, 1.05], [2.28, 10.148, 7.82], [6.273, 8.125, 6.2], [2.695, 0.395, 3.732], [4.011, 4.26, 6.537], [7.638, 5.981, 7.799], [1.201, 3.105, 2.958], [5.481, 8.639, 10.609], [5.581, 1.002, 2.567], [7.896, 6.582, 2.743], [10.419, 1.265, 8.549]], "B": [[2.286, 2.521, 5.52], [1.44, 1.69, 0.271], [8.905, 2.966, 3.2], [6.965, 9.369, 2.913], [9.862, 9.056, 8.654], [4.983, 9.235, 4.296], [8.157, 7.854, 9.791]], "Mg": [[7.978, 10.274, 6.919], [6.73, 2.975, 8.665], [8.76, 5.117, 10.458], [0.122, 5.57, 2.115], [4.637, 1.241, 10.017]], "N": [[9.666, 8.06, 9.754], [8.503, 3.175, 4.591], [1.968, 2.007, 4.341], [7.296, 8.904, 10.209], [10.122, 3.769, 2.969]], "O": [[6.12, 6.727, 7.276], [1.453, 2.257, 1.511], [5.923, 1.917, 1.094], [3.834, 0.062, 8.281], [7.558, 8.235, 3.152], [1.823, 8.982, 8.991], [3.513, 5.243, 5.202], [4.062, 5.156, 8.173], [2.544, 0.879, 10.624], [5.95, 9.985, 3.695], [7.937, 8.467, 5.971], [3.745, 9.727, 4.485], [5.564, 3.498, 6.295], [5.777, 2.053, 3.936], [8.014, 4.316, 8.003], [6.005, 9.588, 7.126], [5.444, 7.602, 1.319], [0.922, 0.528, 7.469], [8.14, 0.973, 0.029], [2.658, 8.644, 0.796], [6.632, 5.509, 2.234], [9.518, 0.294, 5.726], [1.56, 9.994, 3.004], [7.67, 3.516, 10.506], [1.959, 9.552, 6.117], [6.156, 1.076, 8.56], [3.854, 0.594, 2.432], [3.587, 7.679, 6.878], [8.226, 2.276, 2.26], [4.838, 3.089, 9.4], [1.764, 4.849, 3.137], [4.057, 5.865, 2.678], [4.784, 10.171, 0.278], [9.673, 2.476, 7.426], [8.884, 6.717, 1.25], [10.575, 8.487, 4.848], [7.267, 1.421, 6.187], [2.698, 3.047, 6.598], [2.445, 4.115, 10.016], [7.711, 6.59, 9.45], [9.388, 10.363, 8.712], [7.096, 10.292, 1.9], [9.059, 6.001, 3.996], [4.752, 5.293, 0.197], [1.944, 6.559, 9.883], [9.401, 9.51, 1.239], [0.371, 4.826, 8.444], [9.084, 6.197, 6.858], [10.212, 8.676, 7.354], [4.798, 1.04, 6.116], [2.288, 7.31, 4.107], [0.045, 5.054, 0.285], [5.212, 8.007, 4.805], [0.409, 1.821, 10.046], [10.584, 4.491, 5.723], [4.257, 7.802, 9.502], [0.392, 7.595, 1.925]], "Si": [[2.6, 8.019, 9.987], [7.489, 2.269, 0.815], [1.157, 5.12, 9.786], [5.218, 0.303, 7.51], [5.92, 2.099, 5.521], [5.237, 6.038, 1.594], [8.053, 10.111, 0.523], [9.6, 4.495, 4.474], [9.877, 8.007, 0.833], [2.942, 5.76, 3.808], [4.011, 4.389, 9.727]]}}, "structure_relaxed_by_dft": {"cubic_cell_side_angstrom": 10.624, "positions_angstrom": {"Al": [[8.906, 1.865, 5.879], [3.125, 8.331, 5.379], [4.532, 6.855, 8.075], [0.87, 8.361, 3.482], [9.848, 4.358, 7.359], [9.149, 7.292, 5.592], [0.139, 9.749, 6.178], [3.191, 10.352, 0.962], [2.247, 10.029, 7.8], [5.949, 7.969, 6.148], [2.566, 0.432, 3.757], [4.04, 4.286, 6.541], [7.64, 5.899, 7.84], [1.162, 3.139, 2.996], [5.569, 8.701, 10.555], [5.388, 1.087, 2.584], [7.841, 6.61, 2.761], [10.414, 1.24, 8.598]], "B": [[2.247, 2.58, 5.553], [1.462, 1.819, 0.266], [8.849, 2.966, 3.232], [7.015, 9.393, 2.631], [9.821, 9.001, 8.797], [4.953, 9.281, 4.088], [8.138, 7.769, 9.743]], "Mg": [[7.873, 9.992, 6.366], [6.842, 2.897, 8.797], [8.722, 5.083, 10.437], [0.17, 5.525, 2.028], [4.621, 1.277, 9.919]], "N": [[9.661, 7.869, 9.759], [8.486, 3.154, 4.638], [1.899, 2.061, 4.381], [7.35, 8.91, 10.009], [10.032, 3.842, 2.969]], "O": [[6.118, 6.59, 7.311], [1.425, 2.301, 1.543], [5.863, 1.913, 1.129], [3.813, 10.613, 8.208], [7.607, 8.294, 3.05], [1.811, 8.83, 8.947], [3.558, 5.277, 5.193], [3.979, 5.187, 8.175], [2.568, 1.004, 10.548], [5.878, 10.007, 3.36], [7.656, 8.153, 5.73], [3.751, 9.818, 4.486], [5.605, 3.544, 6.295], [5.649, 2.117, 3.94], [8.133, 4.263, 8.166], [6.003, 9.569, 6.949], [5.496, 7.628, 1.278], [0.851, 0.398, 7.487], [8.135, 1.135, 10.56], [2.598, 8.72, 0.832], [6.577, 5.522, 2.316], [9.503, 0.235, 5.621], [1.352, 9.972, 3.286], [7.559, 3.588, 0.03], [1.895, 9.29, 6.183], [6.119, 1.054, 8.537], [3.677, 0.649, 2.412], [4.036, 7.783, 6.735], [8.201, 2.204, 2.332], [4.901, 3.123, 9.345], [1.749, 4.86, 3.166], [4.0, 5.916, 2.615], [4.78, 10.193, 0.249], [9.678, 2.414, 7.409], [8.897, 6.626, 1.326], [10.419, 8.308, 4.907], [7.225, 1.334, 6.08], [2.706, 3.102, 6.615], [2.499, 4.061, 10.058], [7.621, 6.512, 9.495], [9.577, 10.307, 9.277], [7.243, 10.222, 1.606], [8.919, 6.03, 4.164], [4.788, 5.324, 0.185], [1.996, 6.496, 10.026], [9.521, 9.494, 1.151], [0.566, 4.836, 8.342], [9.07, 6.117, 6.879], [9.808, 8.827, 7.432], [4.741, 1.116, 6.135], [2.292, 7.31, 4.131], [0.038, 4.957, 0.228], [5.143, 8.022, 4.534], [0.47, 2.0, 9.98], [10.606, 4.47, 5.714], [4.251, 7.814, 9.521], [0.414, 7.526, 1.983]], "Si": [[2.603, 7.981, 10.035], [7.439, 2.266, 0.901], [1.214, 5.063, 9.768], [5.214, 0.281, 7.457], [5.885, 2.129, 5.519], [5.235, 6.074, 1.59], [8.299, 10.157, 0.205], [9.56, 4.478, 4.519], [9.87, 7.938, 0.868], [2.944, 5.775, 3.801], [4.042, 4.392, 9.713]]}}, "run_times": ["melt and quench on the learned potential PET-MAD-S 1.6 (with VASP's single points, to correct its pressure), 6 runs (98 to 103 atoms): 7,076 to 9,046 s each on 4 vCPUs (AMD EPYC).", "r²SCAN+rVV10 relaxation in VASP, 6 runs (98 to 103 atoms): 177 to 551 s each on 16 vCPUs (AMD EPYC, Intel Xeon).", "r²SCAN response to a field in VASP, 4 runs (100 to 103 atoms): 609 to 1,203 s each on 16 vCPUs (AMD EPYC).", "r²SCAN+rVV10 force constants in VASP, 4 runs (100 to 103 atoms): 309 to 606 s each on 16 vCPUs (AMD EPYC, Intel Xeon).", "r²SCAN+rVV10 elastic constants in VASP, 6 runs (98 to 103 atoms): 553 to 828 s each on 16 vCPUs (AMD EPYC, Intel Xeon).", "HSE06 levels in VASP, 4 runs (100 to 103 atoms): 75 to 132 s each on 16 vCPUs (AMD EPYC, Intel Xeon).", "r²SCAN optical spectrum in VASP, 4 runs (100 to 103 atoms): 277 to 715 s each on 16 vCPUs (AMD EPYC, Intel Xeon)."]}